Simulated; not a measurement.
{"formula": "Co", "space_group": "P6_3/mmc", "property": "formation and cohesive energy", "units": {"cohesive energy": "eV per atom"}, "notes": ["The measured volume is a single paper's, mostly at room temperature, and other papers' can differ from it by 1 or 2%.", "These energies are for 0 K, without zero-point motion, and without spin–orbit coupling unless their method names it.", "The starting structure is a measured one from the Crystallography Open Database, with 2 atoms in the primitive cell.", "Each ground state has the lowest of a few collinear magnetic orders, which needn't be the real crystal's.", "A method without structure_from relaxed the crystal itself. Its time sums all of its runs on this crystal, with any search of magnetic orders. A method with structure_from starts from that ground state, whose runs its time leaves out, and so does one with relaxed_again_from, which then relaxes the crystal by its own method. Runs on elements and free atoms, which many crystals share, are mostly left out too. Machines differ, so like runs' times can differ severalfold. K-points are counted before symmetry."], "calculated": {"meta-GGAs": [{"method": "r²SCAN", "program": "our DFT code", "values": {"cohesive energy": 4.7}, "volume_above_measured_percent": -4.1, "magnetic_order": "ferromagnetic", "vCPU_hours": 0.42, "longest_run": "Our DFT code, r²SCAN single point with band energies (2 atoms, 12,393 k-points, bands at 638 k-points, spin-polarised): 31 s on 4 vCPUs (Intel Xeon Platinum 8259CL)"}, {"method": "r²SCAN", "program": "VASP 6.6.1", "values": {"cohesive energy": 4.67}, "volume_above_measured_percent": -4.4, "magnetic_order": "ferromagnetic"}, {"method": "r²SCAN+rVV10", "program": "our DFT code", "values": {"cohesive energy": 4.97}, "volume_above_measured_percent": -5.0, "magnetic_order": "ferromagnetic", "vCPU_hours": 0.43, "longest_run": "Our DFT code, r²SCAN+rVV10 single point with band energies (2 atoms, 12,393 k-points, bands at 638 k-points, spin-polarised): 25 s on 4 vCPUs (Intel Xeon)"}]}, "without_a_value": [{"methods": ["PBE+U in our DFT code"], "why": "Our set-up doesn't run it: PBE+U's Hubbard U and elements' energies were fitted to oxides, and don't hold in an alloy."}, {"methods": ["SCAN in VASP"], "why": "Our set-up doesn't run it."}]}